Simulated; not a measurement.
{"material": "amorphous SiO₂/largely crystalline HfO₂ with an oxide layer of 50% Lu and 50% Mo", "family": "dipole layers between amorphous silica and largely crystalline hafnia", "design": {"dopant": "Lu", "codopant": "Mo", "share": 50}, "added_cations_1e14_per_cm2": {"Lu": 3.63, "Mo": 3.63}, "method": "Learned potentials made this structure. NEP89 quenched the two films, and PET-MAD relaxed them, and then, with every mass set to 25 u, melted the middle of the stack at 5000 K, held it at 3200 K for 4.5 ps, cooled it to 1400 K in 9 ps and then to 100 K, and relaxed it. r²SCAN at 500 eV (PAW, Γ point, dipole correction) then relaxed it for up to 12 steps, towards 0.12 eV/Å. Atoms tagged 0 stayed where the potentials put them, and those tagged 2 moved as one body. The undoped stacks' and crystalline oxides' values were calculated beforehand in the DFT code, with the same PAW files. A threshold shift is the vacuum step of a blank, which is the same stack with a layer of HfO₂, less this stack's.", "check_against_measurements": "This method missed its check: for six elements, differences between mean shifts were 0.32 V off, where 0.25 was allowed and predicting no change gives 0.44. That supports a large change's direction, and not its size. The other quantities are unchecked. No measured shift was compared for Lu. No measured shift was compared for Mo.", "limits": "There is no silicon channel, gate metal or fixed charge, and the layer was put at the interface by hand. The potentials have no explicit long-range electrostatics. PET-MAD's energies favour large dipoles more than r²SCAN's do, so it probably exaggerates differences between layers. The slab's free faces can set its gap. The melt's height is fixed by an assumed volume for each oxide, which the added thickness mostly repeats.", "note": "This is one small glass. Its step scatters from glass to glass by 0.6 to 1.2 V, depending on the layer, so only the mean of many is a prediction. A state's shares are as the DFT code divides it among the atoms, and another division would give other shares.", "zero_of_the_shifts": "The blank only adds HfO₂ to HfO₂, which should shift nothing, yet its vacuum step lies 0.26 ± 0.05 V from that of the stack with no layer, for an unknown cause. So the zero of these shifts is unsure by about that much, and those from the blank were mostly more negative than the measured ones. This layer's mean shift is negative from the blank and positive from the stack with no layer, so the calculation doesn't show which way it moves a threshold.", "threshold_shift_of_all_cells_V": {"mean": -0.122, "standard_error": 0.081, "cells": 127, "mean_from_the_stack_with_no_layer": 0.147}, "r2SCAN": {"vacuum_step_hafnia_less_silica_eV": -1.213, "slab_gap_eV": 3.16, "highest_filled_state_shares": {"Si": 0.0, "O": 0.95, "Hf": 0.05, "Mo": 0.0, "Lu": 0.0}, "lowest_empty_state_shares": {"Si": 0.0, "O": 0.4, "Hf": 0.03, "Mo": 0.56, "Lu": 0.01}, "threshold_shift_V": -0.035, "largest_force_left_eV_per_angstrom": 0.117, "dopants": {"Lu": {"effective_coordination_number": 4.88, "oxygen_bond_angstrom": 2.183, "share_of_its_oxygens_on_Si": 0.5, "share_of_its_oxygens_on_Hf": 0.31}, "Mo": {"effective_coordination_number": 3.97, "oxygen_bond_angstrom": 1.786, "share_of_its_oxygens_on_Si": 0.0, "share_of_its_oxygens_on_Hf": 0.65}}, "Si_O_Si_bridges": 43, "oxygens_on_one_Si": 10, "O_O_bonds": 0}, "structure_from_the_learned_potentials": {"cell_angstrom": [10.5, 10.5, 30.0], "elements": "Si O O O O O O Si O Si O O Si O Si Si O O O O O O O Si O Si Si Si O Si O O Si O Si O O O Si Si O O O O O O Si Si O O O O O O Si Si O O O O O Si Si O O O O Si O Si O Si Hf O O Hf O O Hf Hf Hf O O Hf O O Hf O O O O O O Hf Hf O O Hf O O O O O O O O Hf O O Hf O O Hf Hf O O Hf O O O O O O Hf O Hf O O O Hf O O O Hf Hf Hf Hf O O O O O Hf Hf O O O Mo O O O O Lu O O O Lu O Mo O O Mo O Lu O O Mo O O Lu", "tags": "11101010101011101001100101010110001111101001011000011100110100110100000121111222111222112121221211121112111222122122121122212111121221212121222211111111111111111111111111", "positions_angstrom": [[7.375, 4.152, 12.24], [2.208, 9.582, 12.127], [0.696, 4.4, 13.422], [4.388, 4.452, 6.146], [2.267, 7.06, 11.312], [7.135, 4.186, 6.079], [2.149, 2.662, 11.693], [8.097, 5.47, 6.455], [4.711, 3.201, 11.578], [2.338, 1.19, 5.89], [6.497, 1.396, 9.842], [5.652, 2.505, 7.524], [5.803, 7.511, 9.71], [7.18, 6.66, 9.748], [10.096, 4.762, 12.341], [0.326, 8.301, 8.516], [8.155, 7.666, 11.888], [5.387, 7.601, 8.124], [7.51, 8.94, 7.057], [8.261, 10.223, 11.783], [4.314, 7.638, 12.888], [2.685, 3.723, 7.858], [7.8, 0.941, 7.648], [0.701, 2.38, 11.008], [9.202, 10.196, 5.502], [2.992, 0.087, 13.166], [0.176, 9.542, 5.833], [3.742, 6.644, 11.802], [9.549, 5.746, 5.754], [3.631, 2.095, 11.197], [10.181, 6.007, 11.27], [5.148, 8.707, 5.862], [6.307, 1.23, 8.295], [0.181, 9.492, 7.447], [1.607, 8.488, 11.135], [3.496, 5.225, 12.522], [9.565, 7.984, 9.516], [4.655, 6.652, 10.464], [7.332, 5.168, 9.194], [5.132, 10.328, 6.118], [8.605, 4.929, 12.935], [1.743, 5.409, 5.918], [5.978, 4.854, 8.36], [10.035, 3.457, 11.317], [0.517, 6.892, 7.725], [3.45, 1.855, 9.614], [4.614, 4.136, 12.906], [0.481, 6.482, 6.151], [0.49, 7.967, 5.366], [2.345, 2.781, 5.433], [3.814, 0.568, 5.573], [6.186, 8.844, 10.569], [1.511, 8.784, 9.547], [10.465, 1.018, 11.414], [2.765, 4.144, 6.288], [6.256, 7.944, 6.793], [7.523, 4.232, 10.529], [6.788, 5.726, 19.169], [8.501, 5.274, 8.03], [3.989, 0.834, 12.126], [6.557, 0.323, 5.455], [7.849, 10.387, 6.386], [7.204, 9.01, 11.865], [0.092, 8.467, 11.795], [1.267, 0.123, 5.261], [0.894, 2.487, 9.411], [5.297, 0.058, 7.744], [2.272, 2.344, 8.604], [1.971, 1.234, 7.474], [5.749, 4.013, 6.97], [7.004, 6.656, 6.175], [9.498, 7.448, 11.056], [9.904, 2.26, 24.304], [5.945, 6.614, 15.324], [9.422, 5.961, 19.924], [0.771, 5.805, 20.549], [7.013, 9.298, 19.254], [3.506, 4.009, 24.73], [2.064, 7.508, 23.209], [4.654, 5.757, 24.297], [1.901, 1.231, 17.565], [7.032, 4.349, 17.089], [4.561, 7.507, 20.564], [9.902, 5.759, 24.312], [5.904, 5.758, 22.712], [5.946, 0.507, 24.678], [0.617, 2.079, 20.548], [4.439, 4.043, 20.087], [8.754, 7.51, 24.739], [1.731, 5.505, 18.799], [8.758, 0.516, 24.739], [7.096, 0.629, 21.081], [8.755, 4.008, 24.734], [4.653, 9.255, 24.302], [0.705, 9.516, 20.591], [0.654, 9.253, 22.727], [6.738, 1.664, 15.629], [7.935, 3.919, 18.976], [0.904, 7.359, 17.179], [0.697, 4.011, 24.677], [7.086, 7.432, 21.116], [7.007, 3.954, 21.002], [9.27, 2.452, 19.66], [3.182, 9.256, 22.915], [1.432, 3.985, 21.129], [3.682, 2.387, 17.289], [3.174, 4.112, 18.445], [8.433, 2.261, 22.915], [0.698, 0.509, 24.677], [7.319, 7.51, 23.205], [1.926, 0.549, 21.144], [3.506, 7.507, 24.729], [9.905, 9.259, 24.314], [5.533, 5.792, 20.696], [8.432, 9.262, 22.928], [3.178, 5.758, 22.914], [5.574, 9.252, 20.632], [0.66, 2.258, 22.721], [1.792, 2.682, 18.973], [4.63, 0.479, 20.313], [0.652, 5.762, 22.725], [3.185, 2.256, 22.92], [5.947, 4.014, 24.677], [5.662, 2.169, 20.581], [3.506, 0.506, 24.733], [8.508, 0.39, 19.586], [8.479, 0.339, 17.463], [3.277, 7.524, 15.541], [9.53, 8.888, 19.606], [7.32, 0.511, 23.211], [0.641, 0.379, 18.95], [8.431, 5.761, 22.924], [5.946, 7.504, 24.673], [8.135, 7.484, 19.36], [7.317, 4.011, 23.205], [5.118, 8.393, 14.492], [4.653, 2.258, 24.31], [1.529, 7.615, 20.986], [5.907, 2.264, 22.727], [3.794, 9.939, 14.383], [0.696, 7.51, 24.687], [5.907, 9.254, 22.72], [2.068, 4.007, 23.204], [2.069, 0.507, 23.206], [6.068, 4.845, 12.915], [1.81, 4.433, 16.405], [7.883, 7.056, 17.37], [7.644, 0.19, 15.904], [0.885, 8.94, 14.776], [0.974, 1.894, 16.075], [4.148, 3.421, 14.301], [2.483, 9.779, 17.09], [8.217, 1.626, 10.949], [6.471, 9.093, 13.275], [7.452, 2.592, 12.545], [9.743, 4.399, 17.83], [10.391, 10.247, 13.142], [4.587, 4.935, 17.275], [0.41, 5.41, 16.969], [1.742, 0.982, 13.693], [9.814, 0.428, 21.13], [1.902, 8.422, 16.103], [6.442, 9.397, 15.933], [5.342, 3.198, 16.219], [5.22, 7.386, 17.81], [8.878, 10.498, 14.65], [6.238, 6.252, 17.049], [6.733, 2.275, 18.91], [10.098, 5.792, 15.548], [1.85, 3.061, 14.533]]}, "structure_after_r2SCAN": {"cell_angstrom": [10.5, 10.5, 30.0], "elements": "Si O O O O O O Si O Si O O Si O Si Si O O O O O O O Si O Si Si Si O Si O O Si O Si O O O Si Si O O O O O O Si Si O O O O O O Si Si O O O O O Si Si O O O O Si O Si O Si Hf O O Hf O O Hf Hf Hf O O Hf O O Hf O O O O O O Hf Hf O O Hf O O O O O O O O Hf O O Hf O O Hf Hf O O Hf O O O O O O Hf O Hf O O O Hf O O O Hf Hf Hf Hf O O O O O Hf Hf O O O Mo O O O O Lu O O O Lu O Mo O O Mo O Lu O O Mo O O Lu", "tags": "11101010101011101001100101010110001111101001011000011100110100110100000121111222111222112121221211121112111222122122121122212111121221212121222211111111111111111111111111", "positions_angstrom": [[7.414, 4.261, 12.252], [2.143, 9.923, 11.979], [0.715, 4.715, 13.4], [4.388, 4.452, 6.146], [2.197, 7.292, 11.493], [7.135, 4.186, 6.079], [2.152, 2.938, 11.601], [8.097, 5.47, 6.455], [4.696, 3.432, 11.552], [2.338, 1.19, 5.89], [6.45, 1.434, 9.84], [5.652, 2.505, 7.524], [5.772, 7.58, 9.709], [7.128, 6.687, 9.79], [10.119, 5.031, 12.309], [0.326, 8.301, 8.516], [8.086, 7.906, 11.884], [5.387, 7.601, 8.124], [7.51, 8.94, 7.057], [8.244, 10.424, 11.643], [4.336, 7.944, 12.801], [2.685, 3.723, 7.858], [7.8, 0.941, 7.648], [0.7, 2.643, 10.948], [9.202, 10.196, 5.502], [2.82, 0.39, 13.122], [0.176, 9.542, 5.833], [3.709, 6.873, 11.83], [9.549, 5.746, 5.754], [3.626, 2.309, 11.19], [10.161, 6.301, 11.293], [5.148, 8.707, 5.862], [6.307, 1.23, 8.295], [0.181, 9.492, 7.447], [1.557, 8.697, 11.146], [3.551, 5.468, 12.586], [9.511, 8.104, 9.473], [4.561, 6.809, 10.453], [7.32, 5.214, 9.191], [5.132, 10.328, 6.118], [8.62, 5.099, 12.895], [1.743, 5.409, 5.918], [5.978, 4.854, 8.36], [10.124, 3.8, 11.212], [0.517, 6.892, 7.725], [3.443, 1.898, 9.638], [4.631, 4.33, 12.919], [0.481, 6.482, 6.151], [0.49, 7.967, 5.366], [2.345, 2.781, 5.433], [3.814, 0.568, 5.573], [6.16, 8.964, 10.48], [1.511, 8.79, 9.531], [10.395, 1.33, 11.374], [2.765, 4.144, 6.288], [6.256, 7.944, 6.793], [7.53, 4.275, 10.523], [6.281, 6.392, 19.006], [8.501, 5.274, 8.03], [3.949, 1.123, 12.224], [6.557, 0.323, 5.455], [7.849, 10.387, 6.386], [7.138, 9.252, 11.78], [0.017, 8.76, 11.73], [1.267, 0.123, 5.261], [0.873, 2.565, 9.35], [5.297, 0.058, 7.744], [2.272, 2.344, 8.604], [1.971, 1.234, 7.474], [5.749, 4.013, 6.97], [7.004, 6.656, 6.175], [9.431, 7.7, 11.049], [9.311, 2.932, 24.128], [5.826, 7.008, 15.116], [8.861, 6.524, 19.797], [0.26, 6.434, 20.345], [6.499, 9.952, 19.069], [2.913, 4.681, 24.555], [1.471, 8.18, 23.033], [4.062, 6.43, 24.121], [1.712, 1.677, 17.524], [6.845, 4.935, 17.01], [4.044, 8.195, 20.27], [9.309, 6.432, 24.137], [5.311, 6.43, 22.536], [5.353, 1.179, 24.502], [0.174, 2.729, 20.353], [3.966, 4.704, 19.918], [8.162, 8.183, 24.564], [1.373, 6.129, 18.684], [8.165, 1.188, 24.563], [6.546, 1.296, 20.908], [8.162, 4.68, 24.558], [4.06, 9.927, 24.127], [0.199, 10.148, 20.403], [0.061, 9.925, 22.552], [6.607, 2.2, 15.4], [7.603, 4.648, 18.88], [0.728, 7.92, 16.928], [0.104, 4.683, 24.501], [6.524, 8.104, 20.945], [6.518, 4.608, 20.837], [8.847, 3.097, 19.423], [2.589, 9.928, 22.739], [0.881, 4.636, 20.951], [3.406, 2.922, 17.203], [2.755, 4.706, 18.208], [7.84, 2.933, 22.739], [0.105, 1.182, 24.502], [6.726, 8.182, 23.03], [1.408, 1.202, 20.998], [2.913, 8.18, 24.554], [9.312, 9.931, 24.139], [5.001, 6.488, 20.505], [7.84, 9.934, 22.752], [2.585, 6.43, 22.738], [5.045, 9.945, 20.425], [0.068, 2.931, 22.546], [1.47, 3.25, 18.847], [4.129, 1.177, 20.028], [0.059, 6.435, 22.55], [2.592, 2.929, 22.745], [5.354, 4.687, 24.502], [5.155, 2.876, 20.372], [2.914, 1.178, 24.558], [7.967, 1.066, 19.433], [8.169, 0.923, 17.354], [3.134, 7.844, 15.399], [9.014, 9.53, 19.468], [6.727, 1.183, 23.035], [0.339, 0.884, 18.765], [7.838, 6.433, 22.749], [5.353, 8.177, 24.498], [7.627, 8.146, 19.21], [6.724, 4.683, 23.03], [5.03, 8.787, 14.393], [4.06, 2.93, 24.134], [0.984, 8.245, 20.821], [5.314, 2.936, 22.551], [3.516, 10.168, 14.374], [0.103, 8.182, 24.511], [5.314, 9.926, 22.545], [1.475, 4.68, 23.029], [1.476, 1.179, 23.031], [6.119, 4.95, 12.936], [1.566, 4.96, 16.307], [7.535, 7.632, 17.256], [7.467, 0.713, 15.741], [0.803, 9.292, 14.515], [0.812, 2.311, 16.02], [4.131, 3.655, 14.319], [2.348, 10.266, 16.918], [8.224, 1.85, 10.814], [6.372, 9.502, 13.158], [7.558, 2.704, 12.532], [9.469, 5.155, 17.698], [10.213, 10.551, 13.052], [4.358, 5.463, 17.14], [0.156, 6.031, 16.739], [1.602, 1.327, 13.62], [9.318, 1.108, 20.887], [1.848, 8.906, 15.87], [6.252, 9.938, 15.78], [5.244, 3.595, 16.356], [4.868, 8.036, 17.448], [8.764, 10.912, 14.583], [5.902, 6.796, 16.89], [6.278, 2.956, 18.711], [9.879, 6.32, 15.282], [1.835, 3.4, 14.549]]}, "run_times": ["melt and quench of 2 cells with the learned potential PET-MAD, 64 runs (170 atoms): 2,502 to 6,261 s each on 4 vCPUs (AMD EPYC, Intel Xeon).", "r²SCAN relaxation, 128 runs (170 atoms): 121 to 1,230 s each on 16 vCPUs (AMD EPYC, Intel Xeon).", "HSE06 single point, 4 runs (170 atoms): 420 to 879 s each on 16 vCPUs (AMD EPYC)."]}